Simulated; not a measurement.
{"formula": "KSnAs", "space_group": "P6_3mc", "property": "relaxed structure and formation energy", "method": {"name": "r²SCAN+rVV10", "program": "dft", "known_error": "On compounds with a large volume per atom in our tests, it missed measured formation enthalpies by 0.06 eV per atom and volumes by 1.7% on average. Its competing phases and elements may have used one too. Put on one zero, their energies agreed within 0.13 meV per atom in nine of ten, but about one magnetic run in fifty ended in another state."}, "notes": ["A learned potential took the relaxation's first steps, and DFT finished it. No distortion of lower symmetry was looked for, except any that an order of spins or orbitals brings, so the crystal may be unstable against one.", "The values with spin–orbit coupling rest on a further run, with no atom moved. All the others leave it out.", "The hull is built from a list of measured and predicted phases of these elements, in the same method. Most of those were relaxed by a learned potential and then loosely by DFT, which in a few left the potential's cell as it was.", "The formation energy is relative to bcc K, grey Sn and grey As.", "Our list of phases has no other structure of this formula, so none was compared."], "caution": "Some of these results are doubtful; see the notes after them.", "structure": {"cell": {"a": 4.115, "c": 12.682}, "sites": [["K", "2b", "1/3", "2/3", 0], ["Sn", "2a", 0, 0, 0.2181], ["As", "2b", "1/3", "2/3", 0.3221]], "relaxed_in": "r²SCAN+rVV10", "before_relaxation": {"source": "a measured one from the Crystallography Open Database", "space_group": "P6_3mc", "cell": {"a": 4.102, "c": 12.816}, "sites": [["K", "2b", "1/3", "2/3", 0], ["Sn", "2a", 0, 0, 0.2177], ["As", "2b", "1/3", "2/3", 0.3205]]}}, "values": {"formation_energy_eV_per_atom": -0.504, "energy_above_hull_meV_per_atom": 0, "cohesive_energy_eV_per_atom": 2.99, "band_gap_eV": 0.73, "gap_is_direct": false, "least_direct_gap_eV": 0.75, "density_g_per_cm3": 4.16, "volume_Å3_per_atom": 31.0, "magnetic_order": "none", "formation_energy_with_spin_orbit_eV_per_atom": -0.503, "band_gap_with_spin_orbit_eV": 0.68, "least_direct_gap_with_spin_orbit_eV": 0.72, "dimensions_of_bonding": 3, "is_polar": true, "nearest_neighbours_Å": {"Sn–As": 2.72, "K–As": 3.28}, "neighbours": {"K": "3 As at 3.28 Å [KAs₃, with angles of 78°; 1 more As at 4.09 Å]", "Sn": "3 As at 2.72 Å [SnAs₃ trigonal pyramid]", "As": "3 Sn at 2.72 Å and 3 K at 3.28 Å [AsSn₃K₃ octahedron, angles 78 to 98°]"}, "shortest_distances_of_other_pairs_Å": {"K–Sn": 3.65}, "lowest_mixture_of_other_formulas": [{"formula": "K6Sn3As5", "space_group": "Pmmn", "share_of_atoms": 0.667, "formation_energy_eV_per_atom": -0.57, "structure_is_from": "the Materials Project"}, {"formula": "KSn2As2", "space_group": "R-3m", "share_of_atoms": 0.238, "formation_energy_eV_per_atom": -0.37, "structure_is_by_analogy": true}, {"formula": "Sn", "share_of_atoms": 0.095}], "energy_above_that_mixture_meV_per_atom": -36}, "measured": ["Measured at an unlisted temperature: a = 4.102 Å and c = 12.816 Å (Klein and Eisenmann, Materials Research Bulletin, 1988; COD 1008518). The relaxed volume is 0.4% smaller. In the measured cell, the relaxed fractional coordinates put every atom within 0.02 Å of its measured place.", "The measured optical gap is 0.65 eV, from a Tauc plot for an indirect gap, at an unstated temperature, by diffuse reflectance, taken here to be of the form with space group P6_3mc (Arguilla et al., Journal of Materials Chemistry C, 2017).", "Measured: volume 31.21 Å³/atom (diffraction)."], "notes_on_the_results": {"notes": ["Through its 3 As, Sn shares corners with 6 Sn (Sn–As–Sn 98°). That count leaves out K.", "The strongest bonds, judged by their lengths, form a three-dimensional network only if contacts that aren't among the listed neighbours are counted too, of which the shortest is K–Sn at 3.65 Å.", "The relaxed crystal is itself among the listed phases, one from the Materials Project, and the Materials Project or the COD lists a sample in its space group.", "No moments survive from a start with parallel spins.", "The band gap is indirect, from a point near k = (0.05, 0, 0) to Γ. At their nearest, the two edges' k-points lie 0.09 Å⁻¹ apart. The least direct gap lies at Γ. Here k is in the reciprocal axes of the conventional cell.", "At its size, the gap in r²SCAN+rVV10 is typically 20 to 40% too narrow, by our tests, and can be under half the real one."]}, "run_times": {"relaxation_and_ground_state": ["r²SCAN+rVV10 single point, 3 runs (6 atoms): from 7 s (72 k-points) to 11 s (72 k-points, spin-polarised) on 4 vCPUs (AMD EPYC), summing to 26 s.", "r²SCAN+rVV10 relaxation (6 atoms, 147 k-points, 5 steps): 15 s on 4 vCPUs (AMD EPYC).", "r²SCAN+rVV10 single point with band energies, 2 runs (6 atoms, 192 k-points): 10 s (bands at 13 k-points) and 19 s (bands at 87 k-points) on 4 vCPUs (AMD EPYC).", "r²SCAN+rVV10+SOC single point with band energies (6 atoms, 72 k-points, bands at 10 k-points): 18 s on 4 vCPUs (AMD EPYC).", "Together these used 5.9 vCPU-minutes."]}}